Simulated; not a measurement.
{"formula": "Zr6Co2Al", "space_group": "Immm", "property": "plasma frequency and Fermi velocity", "method": {"name": "r²SCAN", "program": "The DFT code and BoltzTraP2 26.3.1", "known_error": "In our tests on 28 metals, its plasma frequencies missed the measured ones by 13% in the median and were mostly too high, most of all in the magnets Fe and FeSn, at 1.7 and 2.6 times the measured."}, "notes": ["BoltzTraP2 interpolated the bands from 677 irreducible k-points. The sums over the Fermi surface are at 300 K, without spin–orbit coupling. The plasma frequency is Drude's, unscreened. All electrons are taken to have one mean free path λ, which isn't calculated. Correlations that make electrons heavier are left out.", "These are the figures of the magnetic order that is given, and can change much with that order.", "The remaining notes are on the crystal's structure and ground state.", "r²SCAN puts the magnetic metals Cr, Fe and Co too low in energy beside many of their compounds, so one that has been made can seem unstable, most of all where that element is among its competing phases."], "caution": "The crystal's structure or ground state is in some doubt; see the notes after the results.", "values": {"plasma_frequency_eV": 1.53, "rms_fermi_velocity_1e5_m_per_s": 1.51, "resistivity_times_mean_free_path_1e-16_ohm_m2": 34.4, "lowest_plasma_frequency_eV": 1.43, "highest_plasma_frequency_eV": 1.65, "resistivity_times_mean_free_path_along_best_axis_1e-16_ohm_m2": 30.9, "resistivity_times_mean_free_path_along_worst_axis_1e-16_ohm_m2": 37.2}, "structure": {"cell": {"a": 8.547, "b": 8.606, "c": 9.635}, "sites": [["Zr", "8l", 0, 0.2983, 0.2334], ["Zr", "8m", 0.1961, 0, 0.1718], ["Zr", "8n", 0.2991, 0.3179, 0], ["Co", "4g", 0, 0.1568, 0], ["Co", "4i", 0, 0, 0.3686], ["Al", "2b", 0, 0.5, 0.5], ["Al", "2d", 0.5, 0, 0.5]], "relaxed_in": "r²SCAN", "starting_structure": "a calculated one from the Alexandria database"}, "ground_state": {"method": "r²SCAN", "program": "dft", "energy_above_hull_meV_per_atom": 95, "magnetic_order": "antiferromagnetic", "kind_of_order_is_decided_in_this_method": false}, "notes_on_the_results": {"notes": ["The plasma frequency is 1.65 eV along c, 1.52 along a and 1.43 along b, with a root mean square of 1.53. On their own k-mesh, these sums have 0.78 states per eV and atom at the Fermi level.", "The resistivity times λ is 30.9 × 10⁻¹⁶ Ω m² along c, 35.7 along a and 37.2 along b, with a harmonic mean of 34.4.", "The remaining notes are on the crystal's structure and ground state.", "The magnetic order is undecided, since the lowest states are too close to rank with confidence. DFT often gives a metal weak moments that the real one lacks, so this one's may not be real."]}, "run_times": {"this_property": ["r²SCAN single point with band energies, 8 runs (18 atoms, 256 k-points, spin-polarised): from 2.7 min to 6.4 min (both of those: bands at 320 k-points) on 16 vCPUs, summing to 35 min.", "BoltzTraP2, band interpolation and Boltzmann transport, 4 runs (18 atoms, 30 bands): from 7 s (46 irreducible k-points) to 13 s (677 irreducible k-points) on 4 vCPUs (AMD EPYC), summing to 36 s.", "Together these used 9.3 vCPU-hours."]}}